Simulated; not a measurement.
{"material": "amorphous Ge₁₄Sb₅Te₈₁", "family": "selector and phase-change alloys", "design": {"base": "Te", "second": "Sb", "second_percent": 5, "third": "Ge", "third_percent": 14, "fourth": null, "fourth_percent": 0}, "nominal_atomic_percent": {"Ge": 14.0, "Sb": 5.0, "Te": 81.0}, "method": "One cell of this glass, which learned potentials quenched from the melt and DFT then relaxed. One cell's values scatter about the glass's. The melts were cooled under a load, which was chosen to bring six trial glasses near their measured densities. So fast a quench leaves more disorder than a real glass has, and the composition may really crystallise or unmix. VASP then calculated the cells in r²SCAN+rVV10 at one k-point, without spin. A learned potential proposes how the ions follow a strain or a field, and directions in which it slides are pinned. That can leave one cell's modulus a fifth too high. The moduli are Voigt's averages, an upper bound. Neighbours are counted within 0.4 Å of the sum of their covalent radii but not across four-membered rings, and their means are over the atoms. The mean bond length averages each kind of bond's median. The formation energy is from the elements' crystals and molecules, with no correction. The electrons' responses are plain r²SCAN's. The spectrum is of independent electrons on a finer mesh, with the empty bands raised by HSE06's shift. Tauc's line is fitted where α is 100,000 to 400,000 per cm. The index is at 1550 nm, from that spectrum alone. The index leaves out the defects' absorption, below the Tauc gap or under 0.25 eV in r²SCAN. A nearly gapless cell's index can be a fifth from the others'.", "check_against_measurements": {"summary": "Against measurements on chalcogenide films and glasses, this method's mean error, and its root-mean-square error in a change, were: density 3% low and 4% (32 cases, and 1 with no value); Young's modulus 14% low and 20% (32 cases); index 7% high and 11% (18 cases); dielectric constant κ 4% high and 24% (8 cases, and 2 with no value); Tauc gap 22% low and 29% (27 cases). Over amorphous materials of all sorts, they were 1% high and 2% for 50 bond lengths, and 1% high and 13% for 53 coordination numbers. Between like materials the Tauc gap did no better than predicting no change. There were too few cases to judge dielectric constant κ. No formation energy or thermal conductivity was compared.", "properties": {"density": {"bar": "met", "least_change_taken_as_resolved": "10%"}, "Young's modulus": {"bar": "missed, with an error in a change of 20%, against a bar of 13% and 44% for predicting no change", "least_change_taken_as_resolved": "22%"}, "refractive index": {"bar": "missed, with an error in a change of 11%, against a bar of 3.5% and 22% for predicting no change", "least_change_taken_as_resolved": "13%"}, "mean bond length": {"bar": "missed, with an error in a change of 2.7% among films, against a bar of 2% and 22% for predicting no change", "least_change_taken_as_resolved": "4%"}, "mean coordination number": {"bar": "missed, with an error in a change of 13% (15% among films), against a bar of 10% and 69% for predicting no change", "least_change_taken_as_resolved": "17%"}}, "failed": {"Tauc gap, between like materials": "an error in a change of 29%, against a bar of 9% and 24% for predicting no change"}}, "atoms_in_the_cell": {"Ge": 14, "Sb": 4, "Te": 80}, "density_g_per_cm3": 5.447, "youngs_modulus_gpa": 17.605, "mean_coordination": 2.49, "mean_bond_length_angstrom": 2.75, "formation_energy_ev_per_atom": 0.086, "refractive_index": 4.628, "tauc_gap_ev": 0.645, "bulk_modulus_gpa": 15.125, "shear_modulus_gpa": 6.74, "hse06_gap_between_levels_at_gamma_ev": 0.87, "failures": ["It gave no response to a field. The electrons didn't reach self-consistency."], "structure_from_the_learned_potential": {"cubic_cell_side_angstrom": 15.165, "positions_angstrom": {"Ge": [[13.725, 4.938, 8.061], [10.198, 4.717, 5.854], [8.303, 4.642, 15.11], [6.004, 11.698, 3.096], [6.527, 6.362, 9.697], [7.768, 12.044, 15.12], [13.082, 14.866, 3.279], [0.269, 14.697, 0.313], [9.255, 13.362, 3.155], [5.671, 6.406, 12.124], [2.203, 3.858, 5.898], [11.447, 12.908, 10.789], [2.683, 8.635, 13.239], [14.554, 9.238, 0.086]], "Sb": [[6.656, 2.091, 8.661], [10.737, 2.8, 2.798], [12.353, 5.597, 13.989], [1.966, 2.314, 13.299]], "Te": [[13.255, 10.745, 7.572], [0.505, 8.359, 4.13], [2.494, 13.189, 12.589], [5.822, 8.811, 4.335], [8.98, 7.589, 12.122], [8.072, 14.664, 15.162], [5.569, 13.49, 9.994], [8.195, 4.368, 9.138], [9.901, 13.006, 5.59], [10.864, 1.122, 9.195], [4.959, 9.523, 9.636], [2.176, 2.573, 3.556], [13.204, 8.319, 5.77], [11.257, 5.476, 3.618], [8.974, 10.999, 2.041], [14.177, 7.187, 1.555], [1.735, 9.046, 6.556], [3.467, 12.223, 4.004], [13.655, 2.236, 2.871], [7.672, 5.61, 5.999], [2.107, 9.852, 10.155], [10.268, 2.127, 5.861], [7.778, 3.566, 2.283], [3.04, 6.079, 11.533], [1.816, 10.245, 0.507], [4.592, 3.237, 10.233], [7.88, 9.388, 6.096], [4.294, 6.667, 8.276], [14.749, 1.142, 12.357], [11.524, 10.992, 12.563], [10.781, 5.517, 11.657], [4.986, 2.656, 2.744], [11.034, 14.601, 1.658], [8.304, 8.277, 9.404], [8.64, 14.62, 8.593], [14.321, 10.466, 11.282], [5.513, 15.004, 5.543], [7.239, 6.469, 3.325], [12.761, 11.187, 0.502], [9.568, 12.045, 9.2], [4.223, 4.62, 0.693], [14.491, 8.143, 12.88], [8.639, 11.167, 12.819], [5.54, 11.25, 11.747], [0.54, 11.556, 6.589], [6.124, 2.559, 5.892], [14.813, 4.694, 5.684], [7.42, 14.982, 11.4], [2.172, 6.116, 14.193], [0.941, 0.377, 6.387], [5.462, 8.538, 13.694], [11.395, 9.275, 3.942], [8.431, 7.248, 0.134], [3.74, 5.974, 5.514], [6.482, 4.075, 13.254], [6.899, 14.662, 2.973], [14.674, 4.133, 11.467], [0.187, 13.719, 2.727], [13.816, 2.589, 9.216], [13.69, 13.06, 9.531], [11.264, 7.482, 0.584], [14.887, 6.51, 9.712], [13.784, 1.591, 15.125], [2.425, 2.151, 7.876], [2.107, 12.568, 9.871], [2.643, 0.558, 0.279], [5.709, 0.088, 13.656], [4.235, 11.233, 6.444], [13.228, 11.277, 3.216], [7.103, 12.088, 6.248], [10.646, 3.377, 14.882], [15.094, 12.712, 13.709], [11.287, 5.863, 7.933], [2.964, 8.413, 2.35], [3.489, 0.837, 11.385], [2.301, 5.449, 2.601], [5.27, 11.578, 0.466], [11.063, 0.117, 11.807], [13.599, 1.713, 6.254], [12.783, 14.143, 5.786]]}}, "structure_relaxed_by_dft": {"cubic_cell_side_angstrom": 15.285, "positions_angstrom": {"Ge": [[13.714, 5.008, 8.334], [10.26, 4.681, 5.969], [8.552, 4.811, 0.171], [6.113, 11.711, 2.953], [6.604, 6.265, 9.948], [7.767, 12.01, 15.0], [13.217, 14.954, 3.313], [0.483, 14.768, 0.411], [9.402, 13.39, 2.903], [5.744, 6.319, 12.404], [2.019, 3.727, 6.233], [11.327, 13.317, 11.099], [2.86, 8.59, 13.548], [14.622, 9.375, 0.062]], "Sb": [[6.731, 2.079, 8.514], [10.886, 2.599, 2.721], [12.712, 6.058, 14.104], [2.033, 2.238, 13.466]], "Te": [[13.862, 9.442, 7.957], [0.974, 8.786, 3.789], [2.541, 13.283, 12.243], [5.416, 9.158, 4.314], [9.102, 7.834, 12.245], [8.239, 14.622, 15.015], [5.464, 13.265, 9.991], [8.301, 4.325, 9.266], [9.743, 13.215, 5.453], [10.817, 1.177, 9.309], [4.733, 9.12, 9.969], [1.953, 2.083, 4.202], [13.45, 8.035, 5.531], [11.141, 5.357, 3.621], [9.148, 11.03, 1.715], [14.572, 7.408, 1.732], [2.772, 9.817, 6.062], [3.603, 12.715, 3.128], [13.706, 2.225, 2.908], [7.74, 5.642, 6.273], [2.233, 9.331, 11.104], [10.391, 2.096, 6.045], [7.866, 3.886, 2.663], [3.223, 5.493, 11.928], [1.896, 10.396, 0.079], [4.74, 3.262, 10.198], [7.339, 9.625, 6.305], [4.477, 6.632, 8.438], [15.001, 0.939, 12.507], [11.871, 11.197, 12.465], [10.73, 5.561, 12.138], [5.619, 2.424, 1.891], [11.274, 14.669, 1.537], [8.322, 8.235, 9.579], [8.765, 14.655, 8.408], [14.467, 11.503, 10.768], [5.662, 0.002, 5.208], [6.902, 6.401, 3.648], [12.983, 11.379, 0.559], [9.814, 12.238, 9.262], [4.315, 4.611, 0.833], [14.139, 8.442, 12.967], [8.415, 11.242, 12.546], [5.635, 11.351, 11.993], [0.359, 11.293, 6.881], [6.097, 2.665, 5.817], [14.798, 4.684, 5.982], [7.352, 14.985, 11.201], [1.947, 6.233, 14.268], [0.969, 0.438, 6.55], [5.459, 8.424, 14.021], [11.434, 9.596, 4.46], [8.713, 7.412, 0.217], [3.56, 5.689, 5.36], [6.566, 4.162, 13.797], [7.169, 14.818, 2.606], [14.828, 4.292, 11.752], [0.253, 13.868, 2.85], [13.861, 2.714, 9.611], [13.505, 13.931, 9.779], [11.436, 7.616, 0.857], [14.927, 6.568, 10.0], [14.054, 1.482, 15.168], [2.409, 2.123, 8.295], [1.62, 12.594, 9.519], [2.877, 0.483, 0.306], [5.861, 0.164, 13.585], [3.449, 12.556, 5.861], [13.24, 11.376, 3.363], [7.123, 12.39, 6.077], [10.803, 3.47, 15.151], [0.169, 12.895, 13.758], [11.294, 5.925, 8.047], [3.053, 8.512, 1.963], [3.623, 0.88, 11.491], [2.353, 4.844, 2.955], [5.271, 11.625, 0.35], [10.557, 0.384, 12.008], [13.578, 1.619, 6.465], [12.875, 14.24, 5.841]]}}, "run_times": ["melt and quench on a learned NEP in LAMMPS, and an anneal on PET-MAD-S 1.6, 6 runs (97 to 102 atoms): 1,028 to 1,379 s each on 4 vCPUs (AMD EPYC).", "r²SCAN+rVV10 relaxation in VASP, 6 runs (97 to 102 atoms): 1,617 to 3,005 s each on 16 vCPUs (AMD EPYC, Intel Xeon).", "r²SCAN response to a field in VASP, 2 runs (97 to 102 atoms): 5,044 to 7,239 s each on 16 vCPUs (AMD EPYC).", "r²SCAN+rVV10 elastic constants in VASP, 6 runs (97 to 102 atoms): 841 to 2,002 s each on 16 vCPUs (AMD EPYC, Intel Xeon).", "HSE06 levels in VASP, 4 runs (97 to 102 atoms): 176 to 230 s each on 16 vCPUs (AMD EPYC, Intel Xeon).", "r²SCAN optical spectrum in VASP, 4 runs (97 to 102 atoms): 527 to 794 s each on 16 vCPUs (AMD EPYC, Intel Xeon).", "r²SCAN response to a field in VASP, with no result, 2 runs: 9,783 to 21,460 s each on 16 vCPUs (AMD EPYC)."]}